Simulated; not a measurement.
{"formula": "Zr3Co2Ge4", "space_group": "C2/m", "property": "plasma frequency and Fermi velocity", "method": {"name": "r²SCAN", "program": "The DFT code and BoltzTraP2 26.3.1", "known_error": "In our tests on 28 metals, its plasma frequencies missed the measured ones by 13% in the median and were mostly too high, most of all in the magnets Fe and FeSn, at 1.7 and 2.6 times the measured."}, "notes": ["BoltzTraP2 interpolated the bands from 4092 irreducible k-points. The sums over the Fermi surface are at 300 K, without spin–orbit coupling. The plasma frequency is Drude's, unscreened. All electrons are taken to have one mean free path λ, which isn't calculated. Correlations that make electrons heavier are left out.", "These are the figures of the magnetic order that is given, and can change much with that order.", "The remaining notes are on the crystal's structure and ground state.", "r²SCAN puts the magnetic metals Cr, Fe and Co too low in energy beside many of their compounds, so one that has been made can seem unstable, most of all where that element is among its competing phases.", "r²SCAN can give a metal moments that are too large, or that the real one lacks, and can choose the wrong order."], "values": {"plasma_frequency_eV": 1.59, "rms_fermi_velocity_1e5_m_per_s": 2.61, "resistivity_times_mean_free_path_1e-16_ohm_m2": 55.4, "lowest_plasma_frequency_eV": 1.47, "highest_plasma_frequency_eV": 1.71, "resistivity_times_mean_free_path_along_best_axis_1e-16_ohm_m2": 48.0, "resistivity_times_mean_free_path_along_worst_axis_1e-16_ohm_m2": 60.7}, "structure": {"cell": {"a": 10.056, "b": 4.04, "c": 7.705, "beta": 109.2}, "sites": [["Zr", "2a", 0, 0, 0], ["Zr", "4i", 0.3695, 0, 0.309], ["Co", "4i", 0.3123, 0, 0.6342], ["Ge", "4i", 0.0849, 0, 0.3959], ["Ge", "4i", 0.2943, 0, 0.9258]], "relaxed_in": "r²SCAN", "starting_structure": "a calculated one from the Alexandria database"}, "ground_state": {"method": "r²SCAN", "program": "dft", "energy_above_hull_meV_per_atom": 30, "magnetic_order": "antiferromagnetic"}, "notes_on_the_results": {"notes": ["The plasma frequency is 1.71 eV along b, 1.58 at 6° from the normal to the bc plane and 1.47 at 6° from c, with a root mean square of 1.59. On their own k-mesh, these sums have 0.23 states per eV and atom at the Fermi level.", "The resistivity times λ is 48.0 × 10⁻¹⁶ Ω m² along b, 59.3 at 13° from [101] and 60.7 at 3° from [10−1], with a harmonic mean of 55.4."]}, "run_times": {"this_property": ["r²SCAN single point with band energies, 18 runs (18 atoms, 288 k-points, spin-polarised): from 51 s (bands at 198 k-points) to 5.3 min (bands at 472 k-points) on 16 vCPUs, summing to 36 min.", "BoltzTraP2, band interpolation and Boltzmann transport, 4 runs (18 atoms): from 5 s (14 bands, 74 irreducible k-points) to 10 s (16 bands, 1,416 irreducible k-points) on 4 vCPUs (AMD EPYC), summing to 27 s.", "BoltzTraP2, band interpolation and Boltzmann transport (18 atoms, 16 bands, 4,092 irreducible k-points): 60 s on 32 vCPUs (AMD EPYC).", "Together these used 10 vCPU-hours."]}}